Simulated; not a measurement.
{"formula": "WMo3", "space_group": "Fm-3m", "property": "vacancy", "of": {"defect": "W vacancy", "charge": 0}, "method": {"name": "r²SCAN supercell, relaxed in a fixed cell", "program": "dft", "known_error": "In 25 pure metals the vacancy's energy was 0.3 eV from the measured one on average and up to 1.1 eV off; no alloy or metallic compound was checked, and of magnetic compounds only two oxides, whose O vacancies were 0.3 and 0.9 eV too high."}, "notes": ["It is in a supercell of 64 atoms that repeats every 10.9 Å.", "In the compound the chemical potential of W is at most its element's, and wherever it is lower, the vacancy costs less by as much.", "The values leave out spin–orbit coupling."], "values": {"formation_energy_with_its_atom_put_in_its_element_eV": 3.2, "the_same_with_no_atom_moved_eV": 3.28, "element_as": "bcc W (space group Im-3m)", "change_of_net_moment_muB": 0.0}, "structure": {"cell": {"a": 6.311}, "sites": [["W", "4a", 0, 0, 0], ["Mo", "4b", 0.5, 0.5, 0.5], ["Mo", "8c", 0.25, 0.25, 0.25]], "relaxed_in": "r²SCAN", "starting_structure": "a calculated one from the Open Quantum Materials Database"}, "ground_state": {"method": "r²SCAN", "program": "dft", "energy_above_hull_meV_per_atom": 1, "magnetic_order": "none"}, "notes_on_the_results": {"notes": ["Relaxing moves the nearest atoms: 14 Mo by 0.03 Å inwards on average.", "The final run's finer k-points lowered the vacancy's energy by 0.23 eV, which is included. A learned potential (PET-OMat) gave DFT its first guess, and found no other low minimum by pushing the atoms around this vacancy."]}, "run_times": {"this_property": ["The learned potential PET-OMat, relaxations of a supercell with a vacancy (63 atoms, 1 defect position): 28 s on 16 vCPUs (Intel Xeon).", "r²SCAN relaxation in a fixed cell, 2 runs (3×3×3 k-mesh): 27 s (63 atoms, 4 steps) and 28 s (64 atoms, 3 steps) on 16 vCPUs (AMD EPYC).", "r²SCAN single point, 4 runs (63 atoms): from 19 s (3×3×3 k-mesh) to 71 s (6×6×6 k-mesh) on 16 vCPUs (AMD EPYC), summing to 2.9 min.", "r²SCAN single point, 2 runs (4 atoms): 4 s (432 k-points) and 6 s (3,456 k-points) on 4 vCPUs (AMD EPYC).", "Together these used 69 vCPU-minutes.", "Its runs, timed or not, include those on the perfect crystal, but not any shared ones behind its element's energy."]}}